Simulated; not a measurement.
{"formula": "Li4Ni3Mn(PO4)4", "space_group": "Pm", "property": "relaxed structure and formation energy", "method": {"name": "r²SCAN+U (U = 2.4 eV on Ni and 1.7 eV on Mn)", "program": "dft", "known_error": "On oxides and halides with a U in our tests, it missed measured formation enthalpies by 0.03 eV per atom and volumes by 1% on average. Its competing phases and elements may have used any of our builds. Put on one zero, their energies agreed within 0.13 meV per atom in nine of ten, but about one magnetic run in fifty ended in another state."}, "notes": ["A learned potential took the relaxation's first steps, and DFT finished it. No distortion of lower symmetry was looked for, except any that an order of spins or orbitals brings, so the crystal may be unstable against one.", "The hull is built from a list of measured and predicted phases of these elements, in the same method. Most of those were relaxed by a learned potential and then loosely by DFT, which in a few left the potential's cell as it was.", "The energies of the metals with a U, and of O₂, F₂ and Cl₂, each have a shift that is fitted to measured formation enthalpies.", "A label such as Li1 counts that element's sites, in the structure's order.", "The formation energy is relative to bcc Li, Ni's fitted energy, Mn's fitted energy, black P (measured enthalpies usually start from red P or else from white P, which lies higher) and O₂'s fitted energy.", "Our list of phases has no other structure of this formula, so none was compared.", "The relaxed crystal is itself among the listed phases, one from the Materials Project.", "In our tests on oxides, the gap in r²SCAN with a U missed measured ones by 0.5 eV on average, and was about as often too wide as too narrow.", "r²SCAN+U can choose the wrong magnetic order, or give one to a crystal that really has none."], "values": {"formation_energy_eV_per_atom": -2.328, "energy_above_hull_meV_per_atom": 4, "band_gap_eV": 3.06, "gap_is_direct": true, "least_direct_gap_eV": 3.06, "density_g_per_cm3": 3.77, "volume_Å3_per_atom": 10.05, "magnetic_order": "ferrimagnetic", "kind_of_order_is_decided_in_this_method": true, "net_moment_μB_per_formula_unit": 3.0, "dimensions_of_bonding": 3, "is_polar": true, "nearest_neighbours_Å": {"P–O": 1.52, "Ni–O": 2.02, "Li–O": 2.07, "Mn–O": 2.11}, "neighbours": {"Li1 and Li2": "6 O at 2.07 to 2.20 Å [LiO₆ octahedron, angles 72 to 108°]", "Ni1, Ni2 and Ni3": "6 O at 2.02 to 2.15 Å [NiO₆ octahedron, angles 68 to 114°]", "Mn": "6 O at 2.11 to 2.25 Å [MnO₆ octahedron, angles 66 to 112°]", "P1, P2, P3 and P4": "4 O at 1.52 to 1.56 Å", "O1, O2, O3, O4, O5 and O7": "1 P at 1.52 to 1.54 Å, 1 Ni at 2.02 to 2.14 Å and 2 Li at 2.07 to 2.20 Å", "O6 and O8": "1 P at 1.52 to 1.54 Å, 2 Li at 2.07 to 2.13 Å and 1 Mn at 2.12 to 2.21 Å", "O9 and O11": "1 P at 1.56 Å, 1 Ni at 2.06 to 2.15 Å, 1 Li at 2.12 to 2.13 Å and 1 Mn at 2.11 to 2.25 Å", "O10 and O12": "1 P at 1.56 Å, 2 Ni at 2.07 to 2.15 Å and 1 Li at 2.11 to 2.13 Å"}, "shortest_distances_of_other_pairs_Å": {"Li–Li": 2.95, "Li–Ni": 3.11, "Li–Mn": 3.21, "Ni–Ni": 3.8, "Ni–Mn": 3.81}, "lowest_mixture_of_other_formulas": [{"formula": "LiNiPO4", "space_group": "Pnma", "share_of_atoms": 0.75, "formation_energy_eV_per_atom": -2.264, "structure_is_from": "the Materials Project"}, {"formula": "LiMnPO4", "space_group": "Pnma", "share_of_atoms": 0.25, "formation_energy_eV_per_atom": -2.533, "structure_is_from": "the Materials Project"}], "energy_above_that_mixture_meV_per_atom": 4}, "structure": {"cell": {"a": 4.691, "b": 5.914, "c": 10.142, "beta": 89.95}, "sites": [["Li", "2c", 0, 0.249, 0], ["Li", "2c", 0.4959, 0.2508, 0.4917], ["Ni", "1a", 0.0158, 0, 0.7177], ["Ni", "1a", 0.48, 0, 0.2224], ["Ni", "1b", 0.9768, 0.5, 0.272], ["Mn", "1b", 0.5186, 0.5, 0.773], ["P", "1a", 0.5874, 0, 0.9037], ["P", "1a", 0.9133, 0, 0.4019], ["P", "1b", 0.0782, 0.5, 0.582], ["P", "1b", 0.4122, 0.5, 0.0949], ["O", "1a", 0.238, 0, 0.3967], ["O", "1a", 0.2631, 0, 0.8947], ["O", "1a", 0.6997, 0, 0.0466], ["O", "1a", 0.7923, 0, 0.5434], ["O", "1b", 0.2046, 0.5, 0.4414], ["O", "1b", 0.2903, 0.5, 0.954], ["O", "1b", 0.7372, 0.5, 0.0977], ["O", "1b", 0.7543, 0.5, 0.5844], ["O", "2c", 0.2125, 0.2921, 0.6534], ["O", "2c", 0.2736, 0.2924, 0.165], ["O", "2c", 0.7315, 0.2042, 0.8332], ["O", "2c", 0.7733, 0.2062, 0.3305]], "relaxed_in": "r²SCAN+U (U = 2.4 eV on Ni and 1.7 eV on Mn)", "before_relaxation": {"source": "a calculated one from the Materials Project", "space_group": "Pm", "cell": {"a": 4.735, "b": 5.973, "c": 10.192, "beta": 90.09}, "sites": [["Li", "2c", 0, 0.2495, 0], ["Li", "2c", 0.4985, 0.25, 0.4961], ["Ni", "1a", 0.0178, 0, 0.7196], ["Ni", "1a", 0.4794, 0, 0.2236], ["Ni", "1b", 0.9781, 0.5, 0.2744], ["Mn", "1b", 0.5237, 0.5, 0.7767], ["P", "1a", 0.5876, 0, 0.9048], ["P", "1a", 0.9147, 0, 0.403], ["P", "1b", 0.0814, 0.5, 0.5872], ["P", "1b", 0.4113, 0.5, 0.0963], ["O", "1a", 0.2383, 0, 0.3972], ["O", "1a", 0.2642, 0, 0.896], ["O", "1a", 0.6989, 0, 0.0481], ["O", "1a", 0.7973, 0, 0.5452], ["O", "1b", 0.2041, 0.5, 0.4458], ["O", "1b", 0.2902, 0.5, 0.955], ["O", "1b", 0.7354, 0.5, 0.0991], ["O", "1b", 0.7585, 0.5, 0.5908], ["O", "2c", 0.2174, 0.2933, 0.6586], ["O", "2c", 0.2729, 0.2928, 0.1662], ["O", "2c", 0.7319, 0.2035, 0.8345], ["O", "2c", 0.7735, 0.206, 0.3323]]}}, "notes_on_the_results": {"notes": ["Through its 6 O, Li1 shares edges with 2 Li, 2 Ni and 2 P, and corners with 2 Ni, 2 Mn and 2 P. Through its 6 O, Li2 shares edges with 2 Li, 1 Ni, 1 Mn and 2 P, and corners with 4 Ni and 2 P. Through its 6 O, Ni1 shares edges with 2 Li and 1 P, and corners with 4 Li, 4 Mn and 4 P. Through their 6 O, Ni2 and Ni3 each share edges with 2 Li and 1 P, and corners with 4 Li, 4 Ni (Ni–O–Ni 129 to 130°) and 4 P. Through its 6 O, Mn shares edges with 2 Li and 1 P, and corners with 4 Li, 4 Ni and 4 P. Through its 4 O, each P shares edges with 2 Li, 0 to 1 Ni and 0 to 1 Mn, and corners with 2 Li, 2 to 4 Ni and 0 to 2 Mn.", "Occupations of the d shells' natural orbitals, out of 1 for each spin, with U = 1.7 eV on Mn and 2.4 eV on Ni: Ni1, majority 1.00 × 5 and minority 1.00 × 3, 0.12 × 2; Ni2, majority 1.00 × 5 and minority 1.00 × 3, 0.12 × 2; Ni3, majority 1.00 × 5 and minority 1.00 × 3, 0.12, 0.11; Mn, majority 1.00 × 3, 0.99 × 2 and minority 0.08 × 2, 0.03, 0.02 × 2.", "The band gap is direct, at the zone-boundary point k = (0.5, 0.5, 0). Both edges of the gap belong to the majority spin. The valence bands are as high at the zone-boundary point k = (0, 0.5, 0.5), to within 0.01 eV. Here k is in the reciprocal axes of the conventional cell."]}, "run_times": {"relaxation_and_ground_state": ["The learned potential PET-OMat, first guess at the structure, which DFT may not use (28 atoms): 14 s on 4 vCPUs (AMD EPYC).", "r²SCAN+U single point, 10 runs (spin-polarised): from 19 s (28 atoms, 36 k-points, light settings) to 3.2 min (56 atoms, 18 k-points, light settings) on 4 vCPUs, summing to 14 min.", "r²SCAN+U relaxation (28 atoms, 36 k-points, spin-polarised, 5 steps): 96 s on 4 vCPUs (Intel Xeon Platinum 8488C).", "r²SCAN+U single point, 30 runs (spin-polarised, light settings): from 6 s (28 atoms, 36 k-points) to 61 s (56 atoms, 20 k-points) on 16 vCPUs, summing to 6.9 min.", "r²SCAN+U single point, 2 runs (28 atoms, 32 k-points, spin-polarised, light settings): 18 to 19 s each on 4 vCPUs (AMD EPYC).", "r²SCAN+U single point with band energies (28 atoms, 128 k-points, bands at 94 k-points, spin-polarised): 6.6 min on 4 vCPUs (AMD EPYC 7R32).", "r²SCAN+U single point with band energies (28 atoms, 128 k-points, bands at 43 k-points, spin-polarised): 37 s on 16 vCPUs (AMD EPYC).", "Together these used 3.5 vCPU-hours."]}}